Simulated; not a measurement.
{"formula": "NiSnF4", "space_group": "P-1", "property": "altermagnetism and spin splitting", "method": {"name": "r²SCAN+U (U = 2.4 eV on Ni)", "program": "dft", "known_error": "Its classing of a given order agreed with a second analysis for all 137 antiferromagnets in our tests, so it is as sure as the calculated order and structure."}, "notes": ["The values leave out spin–orbit coupling.", "The remaining notes are on the crystal's structure and ground state.", "In our tests on five chlorides and bromides, the gap in r²SCAN with a U was up to 1.5 eV too narrow. We have tested no fluoride, whose gap may be several eV too narrow.", "r²SCAN+U can choose the wrong magnetic order, or give one to a crystal that really has none."], "values": {"is_altermagnet": false, "largest_spin_moment_within_a_sphere_μB": 1.75}, "structure": {"cell": {"a": 4.989, "b": 5.419, "c": 6.609, "alpha": 73.2, "beta": 70.74, "gamma": 89.8}, "sites": [["Ni", "1a", 0, 0, 0], ["Ni", "1e", 0.5, 0.5, 0], ["Sn", "2i", 0.2326, 0.7323, 0.57], ["F", "2i", 0.0181, 0.9698, 0.3072], ["F", "2i", 0.1855, 0.4514, 0.3014], ["F", "2i", 0.2354, 0.3476, 0.8818], ["F", "2i", 0.3484, 0.8292, 0.8785]], "relaxed_in": "r²SCAN+U (U = 2.4 eV on Ni)", "starting_structure": "a calculated one from the Alexandria database"}, "ground_state": {"method": "r²SCAN+U", "program": "dft", "energy_above_hull_meV_per_atom": 20, "magnetic_order": "antiferromagnetic"}, "notes_on_the_results": {"notes": ["In the calculated order, spins are opposed in all of the Ni1–Ni2 pairs at 3.68 Å and in none of the Ni1–Ni1 pairs at 4.99 Å. An element's sites are numbered as they come in the structure. The real crystal's pattern can be another.", "It isn't an altermagnet, since a translation takes one spin's atoms to the other's, which makes the two spins' bands the same at every k-point. None of the orders that were searched is one."]}}